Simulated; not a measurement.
{"formula": "Tl3Bi3US8", "space_group": "R-3m", "property": "magnetic ground state among collinear orders", "method": {"name": "r²SCAN+rVV10", "program": "dft", "known_error": "On compounds of Ce, Yb and the actinides in our tests, it told rightly whether a magnet has a net moment or is an antiferromagnet in 29 of 41, and gave moments to 30 of 43 that have no magnetic order. Its competing phases and elements may have used any of our builds. Put on one zero, their energies agreed within 0.13 meV per atom in nine of ten, but about one magnetic run in fifty ended in another state."}, "notes": ["The moments are spins alone, and a site's is that within a sphere whose radius is about 0.4 of its atom's shortest bond.", "The values with spin–orbit coupling rest on a further run, with no atom moved and the spins started along c. All the others leave it out. A small change in an actinide's spin doesn't show that the coupling matters little.", "A partly filled 5f shell has several states in r²SCAN, and a calculation can end in one that is up to 0.1 eV per atom above the lowest, with another gap and another ranking of the magnetic orders.", "The moments on uranium are the spins alone, without the orbital moment, which opposes the spin and is usually as large or larger. The real moments on uranium, and their order, may be quite different, or they may vanish.", "r²SCAN puts the filled 5f levels of uranium too high and the empty ones too low, so the real gap may be much wider than r²SCAN's.", "The ground state's band edges weren't searched for again with spin–orbit coupling, so its gap with that may be too wide. The ground state's two gaps alone don't show whether spin–orbit coupling has inverted the bands.", "With spin–orbit coupling a gap in r²SCAN+rVV10 is usually too narrow, unless the bands are inverted, so it needn't be nearer the real one than the gap without."], "caution": "Some of these results are doubtful; see the notes after them.", "values": {"magnetic_order": "antiferromagnetic", "kind_of_order_is_decided_in_this_method": false, "net_moment_μB_per_formula_unit": 0.0, "site_moments_μB": {"U": [1.92, -1.92]}, "with_spin_orbit": {"sizes_of_spin_moments_μB": {"U": 1.77}}, "without_it_on_the_same_k_points": {"sizes_of_spin_moments_μB": {"U": 1.92}}, "list_of_orders_from_another_structure_or_filling": [{"order": "the ground state's order (spins opposed in 2/3 of the U–U pairs at 8.11 Å and 1/3 at 8.79 Å)", "energy_meV_per_magnetic_atom": -319}, {"order": "spins opposed in 2/3 of the U–U pairs at 8.11 Å and 2/3 at 8.79 Å", "energy_meV_per_magnetic_atom": -319}, {"order": "parallel spins", "energy_meV_per_magnetic_atom": 0}, {"order": "spins opposed in none of the U–U pairs at 8.11 Å and all at 8.79 Å", "energy_meV_per_magnetic_atom": 1.5}]}, "structure": {"cell": {"a": 8.134, "c": 22.221}, "sites": [["Tl", "9d", 0.5, 0, 0.5], ["Bi", "9e", 0.5, 0, 0], ["U", "3a", 0, 0, 0], ["S", "6c", 0, 0, 0.2625], ["S", "18h", 0.1611, 0.8389, 0.0681]], "relaxed_in": "r²SCAN+rVV10", "starting_structure": "a calculated one from the Alexandria database"}, "ground_state": {"method": "r²SCAN+rVV10", "program": "dft", "energy_above_hull_meV_per_atom": 19}, "notes_on_the_results": {"notes": ["By their coarse meshes of k-points, the list's energies can be several meV off.", "The magnetic order is undecided, since the lowest states are too close to rank with confidence. One of them has a net moment of 2.0 μB per formula unit, and the values are for another. Spins are opposed in 2/3 of the U–U pairs at 8.13 Å and in 1/3 at 8.77 Å. The spins form alternating (101) layers, 6.7 Å apart. With its spins parallel, the net moment is 2.00 μB per formula unit, which counts the spin outside the spheres too.", "This is the lowest state found from seven collinear starts. The list's distances and energies, per U, are from rougher runs with fewer k-points, on the structure to which parallel spins first relaxed. With the two compared states relaxed and with the full k-points, this state lies 0.8 meV per U below parallel spins. The gap depends on the order: in r²SCAN+rVV10 and on the same k-points, another state, with a net moment of 2.0 μB per formula unit, has a gap that is 0.12 eV narrower. The list leaves out the state without moments, which lies at +976. In the list, the states at 0 and +1.5 are metals.", "Parallel spins gain 325 meV per U on leaving the crystal's symmetry, under which the electrons share a degenerate level's orbitals equally. That comes from filling some of those orbitals rather than others, together with the distortion, and mostly from the filling if the atoms hardly move. The comparison of the orders allows for it.", "Spin–orbit coupling, which the search of orders leaves out, splits an f shell's levels by itself, so the real crystal may gain nothing by distorting.", "In its magnetic order, a distortion strains the crystal by up to 0.3%, which is averaged out in the structure that is given.", "The list is from before parallel spins gained 325 meV per U, so its differences hold much of that gain, and aren't couplings of the spins."]}}